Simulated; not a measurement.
{"formula": "Nb3Au", "space_group": "Pm-3n", "property": "relaxed structure and ground state", "method": {"name": "r²SCAN0", "program": "dft", "in_general": "The crystal is relaxed with density functional theory in a plane-wave PAW code, using r²SCAN0, a hybrid of r²SCAN with a quarter of exact exchange, with spin. DFT starts from a learned potential's guess (PET-MAD or PET-OMat) where that lies near the starting structure, and from the starting structure too where the guess goes far. A few collinear magnetic orders are tried wherever a moment survives, and the relaxation keeps the starting symmetry unless such an order lowers it. All this is at 0 K, for perfectly ordered crystals, without zero-point energy, spin–orbit coupling, a Hubbard U or long-range dispersion forces. Here r²SCAN relaxes each crystal first and searches its magnetic orders. r²SCAN0 then relaxes it again on a coarser k-mesh, and its energy is corrected to the usual mesh by the change that r²SCAN shows between the two. In HSE06, where we tested it, that leaves an error of about 2 meV per atom in an insulator, and up to 20 in a metal. Where both functionals give a crystal no moments and a gap of over 0.15 eV, and r²SCAN shows that the coarser mesh displaces its structure, that is corrected in the same way."}, "notes": ["r²SCAN0 began from r²SCAN's result, and ran on a coarser k-mesh. Its energy is corrected to the usual mesh by the change that r²SCAN shows between the two, which in a metal leaves it uncertain by 5 to 20 meV per atom."], "values": {"volume_Å3_per_atom": 17.59, "density_g_per_cm3": 11.23, "formation_energy_eV_per_atom": -0.149, "band_gap_eV": 0.0, "magnetic_order": "ferromagnetic", "net_spin_moment_μB_per_formula_unit": 1.54, "largest_atomic_spin_moment_μB": 0.3}, "structure": {"cell": {"a": 5.202}, "sites": [["Nb", "6c", 0.25, 0, 0.5], ["Au", "2a", 0, 0, 0]], "relaxed_in": "r²SCAN0", "starting_structure": "a measured one from the Crystallography Open Database", "before_relaxation": {"space_group": "Pm-3n", "cell": {"a": 5.208}, "sites": [["Nb", "6c", 0.25, 0, 0.5], ["Au", "2a", 0, 0, 0]]}}, "measured": ["Measured at an unlisted temperature: a = 5.208 Å (Flükiger et al., Physics Letters A, 1969; COD 1510254). The relaxed volume is 0.3% smaller."], "notes_on_the_results": {"notes": ["Relaxed Nb₃Au: space group Pm-3n, 8 atoms in the primitive cell, 17.59 Å³ per atom, 11.23 g/cm³", "Neighbours: Nb has 10 Nb (2 at 2.60 and 8 at 3.19 Å) and 4 Au at 2.91 Å. Au has 12 Nb at 2.91 Å [icosahedron].", "Formation energy: −0.149 eV per atom, from bcc Nb (space group Im-3m) and fcc Au (space group Fm-3m).", "Magnetism: ferromagnetic, with a net moment of 1.54 μB per formula unit (μ₀M = 0.256 T). The moments within atomic spheres, whose radii are about 0.4 of each atom's shortest bond and so grow with it, are Nb 0.30, Au 0.08 μB. This order is the lowest that a search in r²SCAN found from ten collinear starts. In r²SCAN itself, the best order with opposed spins lies 1.5 meV per Nb above parallel spins.", "r²SCAN had relaxed the crystal to 17.76 Å³ per atom.", "Band gap (r²SCAN0): none, so it is a metal."]}, "run_times": {"this_calculation": ["r²SCAN single point, 14 runs: from 6 s (8 atoms, 256 k-points, light settings) to 2.1 min (16 atoms, 128 k-points, spin-polarised, light settings) on 4 vCPUs, summing to 6.8 min.", "r²SCAN single point, 2 runs (16 atoms, 128 k-points, spin-polarised, light settings): 15 to 31 s each on 16 vCPUs (Intel Xeon).", "r²SCAN relaxation (8 atoms, 256 k-points, spin-polarised, 4 steps): 19 s on 4 vCPUs (Intel Xeon).", "r²SCAN0 single point, 2 runs (8 atoms, 5×5×5 k-mesh): 65 s and 2.3 min (spin-polarised) on 16 vCPUs (Intel Xeon).", "r²SCAN0 relaxation (8 atoms, 5×5×5 k-mesh, spin-polarised, 5 steps): 5.2 min on 16 vCPUs (Intel Xeon).", "Together these used 3.0 vCPU-hours."]}}